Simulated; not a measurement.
{"material": "amorphous SiO₂/largely crystalline HfO₂ with an oxide layer of B", "family": "dipole layers between amorphous silica and largely crystalline hafnia", "design": {"dopant": "B", "codopant": null, "share": 50}, "added_cations_1e14_per_cm2": {"B": 7.26}, "method": "Learned potentials made this structure. NEP89 quenched the two films, and PET-MAD relaxed them, and then, with every mass set to 25 u, melted the middle of the stack at 5000 K, held it at 3200 K for 4.5 ps, cooled it to 1400 K in 9 ps and then to 100 K, and relaxed it. r²SCAN at 500 eV (PAW, Γ point, dipole correction) then relaxed it for up to 12 steps, towards 0.12 eV/Å. Atoms tagged 0 stayed where the potentials put them, and those tagged 2 moved as one body. A threshold shift is the vacuum step of a blank, which is the same stack with a layer of HfO₂, less this stack's.", "check_against_measurements": "This method missed its check: for six elements, differences between mean shifts were 0.32 V off, where 0.25 was allowed and predicting no change gives 0.44. That supports a large change's direction, and not its size. The other quantities are unchecked. No measured shift was compared for B.", "limits": "There is no silicon channel, gate metal or fixed charge, and the layer was put at the interface by hand. The potentials have no explicit long-range electrostatics. PET-MAD's energies favour large dipoles more than r²SCAN's do, so it probably exaggerates differences between layers. The slab's free faces can set its gap.", "note": "This is one small glass. Its step scatters by about 0.8 V from glass to glass, so only the mean of many is a prediction. A state's shares are as the DFT code divides it among the atoms, and another division would give other shares.", "caution": "Some of these results are doubtful; see the notes after them.", "zero_of_the_shifts": "The blank only adds HfO₂ to HfO₂, which should shift nothing, yet its vacuum step lies 0.26 ± 0.05 V from that of the stack with no layer, for an unknown cause. So the zero of these shifts is unsure by about that much, and those from the blank were mostly more negative than the measured ones. This layer's mean shift is negative from the blank and positive from the stack with no layer, so the calculation doesn't show which way it moves a threshold.", "threshold_shift_of_all_cells_V": {"mean": -0.07, "standard_error": 0.08, "cells": 127, "mean_from_the_stack_with_no_layer": 0.189}, "r2SCAN": {"vacuum_step_hafnia_less_silica_eV": -5.386, "slab_gap_eV": 0.365, "highest_filled_state_shares": {"Si": 0.05, "O": 0.95, "Hf": 0.0, "B": 0.0}, "lowest_empty_state_shares": {"Si": 0.0, "O": 0.4, "Hf": 0.6, "B": 0.0}, "threshold_shift_V": 3.303, "largest_force_left_eV_per_angstrom": 0.082, "dopants": {"B": {"effective_coordination_number": 2.96, "oxygen_bond_angstrom": 1.362, "share_of_its_oxygens_on_Si": 0.45, "share_of_its_oxygens_on_Hf": 0.35}}, "Si_O_Si_bridges": 42, "oxygens_on_one_Si": 13, "O_O_bonds": 0}, "structure_from_the_learned_potentials": {"cell_angstrom": [10.5, 10.5, 29.0], "elements": "Si Si Si O O Si O Si O O O O O Si O Si O Si O O O Si O O Si O O O O O Si Si Si O Si Si O Si O O O O Si O Si O O O O O Si Si O O O Si Si O O O Si O O Si O O O O O O O O Hf O O O Hf O O O O O O O O O O O Hf Hf O O O O Hf O Hf Hf Hf Hf Hf O O O O Hf O Hf O Hf Hf O O O O Hf O O Hf O Hf Hf Hf O O Hf Hf O Hf Hf O O O O Hf O O O O O O O O O O O O O B B B O O O B B O B B O B O O O", "tags": "10000010011110101010001000001111110011000001101000111111111011110110100012221221221222211111122111212121121212221121112221122111221221211122122111111111111111111111", "positions_angstrom": [[4.341, 6.484, 12.255], [4.351, 6.326, 9.051], [2.448, 8.462, 8.203], [2.838, 4.144, 6.363], [7.627, 9.33, 5.505], [5.653, 1.527, 7.952], [4.756, 0.968, 9.214], [7.677, 0.293, 6.199], [6.146, 0.677, 6.633], [0.744, 4.412, 12.584], [8.772, 6.908, 12.815], [4.203, 6.483, 10.666], [4.619, 7.92, 12.967], [7.079, 5.138, 6.305], [10.26, 10.368, 11.806], [1.261, 4.443, 6.612], [2.294, 4.641, 10.455], [0.442, 7.311, 6.553], [2.622, 9.722, 13.741], [1.574, 8.473, 6.819], [0.241, 3.421, 5.811], [9.214, 2.897, 6.128], [8.839, 4.632, 11.508], [8.537, 1.519, 5.468], [8.112, 7.9, 6.135], [5.745, 7.101, 8.893], [7.882, 7.853, 7.756], [10.353, 6.924, 8.004], [0.263, 3.111, 10.346], [1.238, 0.27, 9.529], [0.081, 7.645, 9.463], [10.304, 10.447, 10.159], [8.914, 6.234, 11.354], [10.332, 6.626, 10.695], [7.291, 6.694, 8.745], [4.309, 4.074, 7.041], [2.837, 0.564, 16.056], [6.192, 9.919, 15.952], [3.362, 9.729, 8.551], [4.557, 2.524, 7.353], [8.149, 4.062, 5.743], [8.451, 0.153, 7.617], [8.473, 1.536, 8.485], [9.719, 9.0, 9.669], [3.036, 0.635, 9.525], [7.405, 5.312, 7.897], [1.601, 8.107, 9.548], [3.285, 7.091, 8.117], [7.002, 2.208, 8.555], [9.685, 7.836, 5.701], [2.413, 9.655, 15.332], [10.097, 3.643, 11.708], [7.826, 6.673, 10.254], [2.895, 5.949, 12.768], [9.53, 2.382, 12.512], [10.301, 1.027, 12.918], [2.766, 0.553, 12.764], [9.132, 1.057, 9.864], [3.114, 0.345, 11.213], [4.376, 4.826, 8.476], [2.26, 4.634, 12.072], [5.534, 5.48, 12.755], [3.194, 3.372, 12.469], [1.579, 3.528, 9.482], [0.984, 4.418, 8.232], [2.556, 2.274, 9.21], [3.121, 8.42, 16.13], [9.368, 2.627, 7.725], [1.373, 1.344, 13.142], [7.318, 6.586, 5.57], [1.026, 5.926, 5.975], [5.529, 4.662, 6.115], [1.946, 9.95, 19.65], [3.819, 6.354, 21.709], [6.306, 1.108, 23.468], [3.819, 9.853, 21.711], [6.446, 2.687, 19.373], [6.349, 6.354, 21.511], [1.102, 6.35, 21.532], [5.421, 4.61, 19.819], [6.306, 4.605, 23.466], [3.507, 1.1, 23.529], [5.201, 1.058, 19.855], [8.746, 8.102, 23.532], [1.061, 4.6, 23.488], [6.306, 8.11, 23.461], [9.076, 2.847, 21.717], [7.639, 0.65, 19.125], [6.038, 9.852, 19.047], [3.624, 7.792, 17.903], [5.174, 8.058, 19.761], [10.472, 4.667, 19.736], [4.944, 6.252, 17.903], [6.348, 9.861, 21.507], [2.358, 6.351, 23.112], [8.298, 7.314, 15.121], [0.9, 6.494, 19.283], [9.28, 4.512, 17.622], [10.194, 1.099, 22.012], [9.243, 9.919, 19.213], [7.599, 9.852, 23.096], [5.57, 0.454, 17.065], [1.103, 9.852, 21.531], [4.98, 2.952, 17.905], [0.785, 9.442, 15.67], [2.358, 2.85, 23.111], [7.584, 10.475, 15.411], [10.191, 4.599, 22.014], [7.605, 5.948, 17.918], [7.599, 6.352, 23.099], [2.358, 9.851, 23.112], [9.076, 9.85, 21.715], [10.377, 8.289, 19.925], [2.565, 1.373, 19.319], [6.351, 2.85, 21.509], [1.197, 2.856, 19.49], [5.308, 9.383, 14.711], [0.566, 4.535, 16.405], [7.599, 2.848, 23.098], [3.506, 8.101, 23.528], [4.937, 4.604, 21.992], [3.765, 4.588, 18.289], [6.372, 6.441, 19.375], [1.103, 2.845, 21.53], [3.822, 2.852, 21.713], [8.328, 7.604, 17.021], [3.752, 1.279, 17.602], [2.584, 4.315, 19.78], [4.936, 8.105, 21.99], [4.939, 1.103, 21.992], [0.86, 9.98, 18.009], [1.062, 8.102, 23.489], [8.745, 4.598, 23.53], [0.145, 2.732, 17.756], [10.192, 8.101, 22.014], [10.001, 6.6, 17.803], [10.473, 0.951, 19.95], [7.718, 8.438, 19.191], [1.063, 1.103, 23.489], [8.749, 1.098, 23.53], [2.394, 7.99, 19.541], [9.076, 6.351, 21.72], [3.505, 4.603, 23.527], [9.365, 9.404, 17.178], [7.666, 2.179, 14.582], [2.431, 3.189, 17.309], [8.347, 3.894, 16.058], [2.388, 6.146, 17.894], [7.994, 7.446, 13.779], [0.216, 9.613, 16.855], [1.074, 3.475, 16.97], [8.091, 3.497, 18.901], [6.907, 8.186, 13.403], [6.432, 8.692, 17.052], [8.262, 0.968, 14.745], [5.878, 4.459, 13.593], [3.784, 9.833, 18.501], [4.077, 2.75, 13.278], [5.614, 8.485, 13.693], [3.988, 1.411, 13.458], [7.722, 3.503, 14.93], [7.111, 4.477, 14.173], [9.484, 0.604, 14.27], [5.062, 3.421, 13.951]]}, "structure_after_r2SCAN": {"cell_angstrom": [10.5, 10.5, 29.0], "elements": "Si Si Si O O Si O Si O O O O O Si O Si O Si O O O Si O O Si O O O O O Si Si Si O Si Si O Si O O O O Si O Si O O O O O Si Si O O O Si Si O O O Si O O Si O O O O O O O O Hf O O O Hf O O O O O O O O O O O Hf Hf O O O O Hf O Hf Hf Hf Hf Hf O O O O Hf O Hf O Hf Hf O O O O Hf O O Hf O Hf Hf Hf O O Hf Hf O Hf Hf O O O O Hf O O O O O O O O O O O O O B B B O O O B B O B B O B O O O", "tags": "10000010011110101010001000001111110011000001101000111111111011110110100012221221221222211111122111212121121212221121112221122111221221211122122111111111111111111111", "positions_angstrom": [[4.4, 6.271, 12.22], [4.351, 6.326, 9.051], [2.448, 8.462, 8.203], [2.838, 4.144, 6.363], [7.627, 9.33, 5.505], [5.653, 1.527, 7.952], [4.772, 0.961, 9.212], [7.677, 0.293, 6.199], [6.146, 0.677, 6.633], [0.777, 4.315, 12.584], [8.915, 6.732, 12.729], [4.198, 6.408, 10.667], [4.7, 7.672, 12.98], [7.079, 5.138, 6.305], [10.293, 10.323, 11.784], [1.261, 4.443, 6.612], [2.329, 4.542, 10.46], [0.442, 7.311, 6.553], [2.768, 9.493, 13.527], [1.574, 8.473, 6.819], [0.241, 3.421, 5.811], [9.214, 2.897, 6.128], [8.888, 4.502, 11.419], [8.537, 1.519, 5.468], [8.112, 7.9, 6.135], [5.745, 7.101, 8.893], [7.882, 7.853, 7.756], [10.353, 6.924, 8.004], [0.323, 3.001, 10.345], [1.23, 0.256, 9.51], [0.105, 7.627, 9.447], [10.304, 10.421, 10.124], [8.987, 6.099, 11.239], [10.396, 6.521, 10.616], [7.291, 6.694, 8.745], [4.309, 4.074, 7.041], [3.016, 0.142, 15.924], [6.396, 9.595, 15.812], [3.362, 9.729, 8.551], [4.557, 2.524, 7.353], [8.149, 4.062, 5.743], [8.451, 0.153, 7.617], [8.473, 1.536, 8.485], [9.715, 8.953, 9.699], [3.064, 0.633, 9.464], [7.405, 5.312, 7.897], [1.616, 8.107, 9.557], [3.285, 7.091, 8.117], [7.002, 2.208, 8.555], [9.685, 7.836, 5.701], [2.586, 9.295, 15.095], [10.146, 3.539, 11.687], [7.842, 6.61, 10.25], [2.997, 5.725, 12.817], [9.626, 2.308, 12.582], [10.407, 0.935, 12.912], [2.846, 0.425, 12.687], [9.124, 1.034, 9.869], [3.147, 0.32, 11.144], [4.376, 4.826, 8.476], [2.296, 4.472, 12.062], [5.63, 5.267, 12.644], [3.187, 3.171, 12.449], [1.593, 3.482, 9.437], [0.984, 4.418, 8.232], [2.564, 2.243, 9.132], [3.286, 8.028, 15.864], [9.368, 2.627, 7.725], [1.475, 1.173, 13.203], [7.318, 6.586, 5.57], [1.026, 5.926, 5.975], [5.529, 4.662, 6.115], [2.193, 9.518, 19.377], [4.093, 5.938, 21.455], [6.58, 0.692, 23.214], [4.093, 9.438, 21.457], [6.7, 2.256, 19.091], [6.622, 5.939, 21.257], [1.375, 5.934, 21.278], [5.669, 4.2, 19.582], [6.579, 4.19, 23.211], [3.781, 0.685, 23.275], [5.425, 0.656, 19.627], [9.02, 7.686, 23.277], [1.335, 4.185, 23.234], [6.58, 7.695, 23.207], [9.35, 2.432, 21.463], [7.876, 0.235, 18.928], [6.271, 9.436, 18.84], [3.866, 7.39, 17.59], [5.412, 7.645, 19.557], [10.726, 4.251, 19.494], [5.196, 5.854, 17.651], [6.622, 9.445, 21.253], [2.632, 5.936, 22.858], [8.34, 6.99, 14.985], [1.144, 6.077, 18.983], [9.52, 4.096, 17.297], [10.467, 0.683, 21.758], [9.486, 9.52, 18.98], [7.873, 9.437, 22.842], [5.832, 0.126, 16.95], [1.377, 9.437, 21.277], [5.227, 2.568, 17.669], [0.966, 9.051, 15.437], [2.632, 2.434, 22.857], [7.807, 10.109, 15.315], [10.464, 4.183, 21.76], [7.863, 5.526, 17.729], [7.873, 5.936, 22.844], [2.632, 9.436, 22.858], [9.349, 9.434, 21.461], [10.629, 7.877, 19.681], [2.799, 0.953, 19.105], [6.624, 2.435, 21.255], [1.438, 2.448, 19.221], [5.437, 9.186, 14.607], [0.829, 4.133, 16.163], [7.872, 2.433, 22.844], [3.78, 7.686, 23.274], [5.211, 4.188, 21.738], [4.015, 4.187, 18.013], [6.595, 6.02, 19.127], [1.377, 2.43, 21.275], [4.095, 2.437, 21.459], [8.526, 7.224, 16.84], [3.984, 0.89, 17.393], [2.848, 3.894, 19.515], [5.21, 7.69, 21.736], [5.212, 0.688, 21.738], [1.056, 9.593, 17.781], [1.336, 7.687, 23.235], [9.019, 4.183, 23.275], [0.396, 2.302, 17.481], [10.466, 7.686, 21.76], [10.249, 6.202, 17.537], [10.708, 0.562, 19.711], [7.966, 8.03, 18.965], [1.336, 0.687, 23.235], [9.022, 0.682, 23.276], [2.632, 7.568, 19.241], [9.35, 5.935, 21.465], [3.779, 4.187, 23.273], [9.572, 9.0, 16.961], [7.632, 1.816, 14.512], [2.678, 2.776, 17.073], [8.611, 3.58, 15.719], [2.637, 5.734, 17.614], [8.082, 7.22, 13.637], [0.412, 9.222, 16.62], [1.328, 3.058, 16.709], [8.338, 3.027, 18.566], [7.014, 7.986, 13.295], [6.582, 8.327, 16.893], [8.384, 0.69, 14.681], [5.942, 4.233, 13.465], [4.02, 9.41, 18.26], [4.091, 2.595, 13.261], [5.723, 8.262, 13.596], [4.056, 1.252, 13.451], [7.83, 3.161, 14.68], [7.219, 4.136, 13.949], [9.663, 0.49, 14.304], [5.055, 3.304, 13.946]]}, "notes_on_the_results": {"known_limit": "The melt's height was fixed by an assumed volume for each oxide, mostly near its crystal's, so the added thickness largely repeats that input, and says little about which volumes suit a glass. Also, the blank's own HfO₂ opens about two Si–O–Si bridges a cell, and leaves about four more oxygens on one Si, so a gain in bridges against the blank needn't mean that a layer makes any. "}, "run_times": ["melt and quench of 2 cells with the learned potential PET-MAD, 64 runs (164 atoms): 2,351 to 4,803 s each on 4 vCPUs (AMD EPYC, Intel Xeon).", "r²SCAN relaxation, 128 runs (164 atoms): 96 to 655 s each on 16 vCPUs (AMD EPYC, Intel Xeon).", "HSE06 single point, 4 runs (164 atoms): 414 to 902 s each on 16 vCPUs (AMD EPYC, Intel Xeon)."]}